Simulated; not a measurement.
{"formula": "Hf2MnPd9", "space_group": "P4/mmm", "property": "magnetocrystalline anisotropy and orbital moments", "method": {"name": "r²SCAN with spin–orbit coupling, in the projected form, by second variation, summed by tetrahedra", "program": "dft", "known_error": "On 20 ferromagnetic metals in our tests, given their measured structures and orders, it had the measured easy direction for 16 and the anisotropy constant within a factor of two for 10, but another order can reverse its sign. r²SCAN has no unique form for spins that can tilt. On 60 random magnets with small cells, in the DFT code but with smearing, older PAW data and coarser k-meshes, the spin–orbit part in its multicollinear form, which we trust less, differed from the projected form's by a median of 21%, and had the other sign for 6. In the projected form, second variation came within 10% of self-consistent runs for 56 of the 58 of those that had both."}, "notes": ["With so heavy an element, second variation can be a third off a self-consistent result.", "The anisotropy is for 0 K, and includes the dipolar energy. We haven't tested the orbital moments against measurements.", "An element's sites are numbered as they come in the structure.", "The remaining notes are on the crystal's structure and ground state.", "r²SCAN can give a metal moments that are too large, or that the real one lacks, and can choose the wrong order."], "values": {"anisotropy_constant_MJ_per_m3": -0.17, "anisotropy_energy_meV_per_magnetic_atom": -0.2, "easy_plane_at_right_angles_to": "c", "direction_is_clear_of_the_k_point_error": true, "field_that_turns_it_out_of_the_plane_T": 1.6, "spin_magnetisation_T": 0.27, "orbital_moments_μB": {"spins along c": {"Mn": 0.016, "Pd1": -0.006, "Pd4": 0.003}, "spins along a": {"Mn": 0.016, "Pd1": -0.003, "Pd4": 0.001}}}, "structure": {"cell": {"a": 3.961, "c": 11.862}, "sites": [["Hf", "2g", 0, 0, 0.3276], ["Mn", "1a", 0, 0, 0], ["Pd", "1c", 0.5, 0.5, 0], ["Pd", "2e", 0, 0.5, 0.5], ["Pd", "2h", 0.5, 0.5, 0.3337], ["Pd", "4i", 0, 0.5, 0.166]], "relaxed_in": "r²SCAN", "starting_structure": "a calculated one from the Alexandria database"}, "ground_state": {"method": "r²SCAN", "program": "dft", "energy_above_hull_meV_per_atom": 0, "magnetic_order": "ferromagnetic"}, "notes_on_the_results": {"notes": ["Spin–orbit coupling is added to the collinear state by second variation. In r²SCAN the spin moments within atomic spheres are Mn 4.25, Pd1 0.06, Pd4 0.04 μB.", "The spins lie in the plane at right angles to c. Along c they cost 0.198 meV per magnetic atom more, so K = −0.171 MJ/m³, to within about 0.033 from the k-points and how they are summed.", "In meV per magnetic atom, the energy along a less that along c is made of −0.064 from spin–orbit coupling in second variation with smearing, −0.055 from removing the smearing and −0.079 from the dipolar fields between the atoms (without a sample's shape). Half the change in each element's spin–orbit energy is Hf −0.022, Mn +0.042, Pd −0.089. That splits what two elements cause together equally between them, and would add up to the first part if second order were exact. The shares leave out what removing the smearing adds, so they are at best a rough guide to which element causes the anisotropy.", "Orbital moments are means over a site's atoms, projected on orthogonalised (Löwdin) atomic orbitals, in second variation, and positive where parallel to the atom's spin.", "As a magnet it has no easy axis, and so no magnetic hardness.", "The dipolar part is summed over the spin density of the run without spin–orbit coupling. It leaves out each atom's field on itself, taking an atom to be all the points that lie nearest to it. With touching spheres as the atoms, it would be −0.080 meV per magnetic atom, in place of −0.079.", "In its projected form, r²SCAN sees the spin density only along the direction that is being tested, so a tilt of the spins away from that direction has no exchange field.", "The finest k-mesh has 1,600 points. The directions' energies are summed on it by tetrahedra, which have no smearing but converge more slowly with the k-mesh. The density, the spin and orbital moments and the elements' shares have a Gaussian smearing of 0.1 eV. The PAW data and the cutoff, of 528 eV, are the defaults of the DFT code."]}, "run_times": {"this_property": ["r²SCAN single point (12 atoms, 200 k-points, spin-polarised): 28 s on 4 vCPUs (Intel Xeon).", "NumPy and SciPy, dipolar sum over the spin density: 7 s on 4 vCPUs (Intel Xeon).", "r²SCAN single point with force-theorem magnetic anisotropy, continued from the converged state (12 atoms, 200 k-points, 1,600-point k-mesh for the non-self-consistent bands, spin-polarised): 5.1 min on 4 vCPUs (Intel Xeon).", "Together these used 23 vCPU-minutes."]}}